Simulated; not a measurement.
{"formula": "Ac3CuGa2O9", "space_group": "P-3m1", "property": "refractive index and optical absorption", "method": {"name": "r²SCAN by independent particles, moved to HSE06's gap, without excitons, local fields, phonons or spin–orbit coupling", "program": "dft", "known_error": "We have no test on magnets, and in our tests on 54 other crystals with direct gaps over 1.2 eV, it missed the refractive index measured below the gap by 3% on average."}, "notes": ["The onsets share the error of HSE06's gap. In our tests on nine magnetic oxides of copper, HSE06's gap was always wider than the measured one, by 1.4 eV on average.", "The remaining notes are on the crystal's structure and ground state.", "r²SCAN can choose the wrong magnetic order, or give one to a crystal that really has none."], "caution": "Some of these results are doubtful; see the notes after them.", "structure": {"cell": {"a": 5.569, "c": 6.824}, "sites": [["Cu", "1a", 0, 0, 0], ["Ga", "2d", "1/3", "2/3", 0.3362], ["Ac", "1b", 0, 0, 0.5], ["Ac", "2d", "1/3", "2/3", 0.8385], ["O", "3f", 0.5, 0, 0.5], ["O", "6i", 0.1675, 0.8325, 0.1672]], "relaxed_in": "r²SCAN", "starting_structure": "a calculated one from the Alexandria database"}, "values": {"refractive_index_at_long_wavelengths": 2.34, "electronic_permittivity": 5.46, "refractive_index_at_589_nm": 2.64, "refractive_index_at_589_nm_by_polarisation": {"across c": 2.71, "along c": 2.5}, "birefringence_at_long_wavelengths": 0.121, "birefringence_at_589_nm": 0.324, "abbe_number": null, "onset_of_direct_absorption_at_1_per_μm_eV": 2.36, "onset_above_band_gap_eV": 0.4, "onset_of_direct_absorption_at_10_per_μm_eV": 2.48, "direct_absorption_at_589_nm_per_μm": 0, "efficiency_of_an_ideal_solar_cell_0.5_μm_thick_by_direct_absorption_percent": 12.3}, "ground_state": {"method": "r²SCAN", "program": "dft", "energy_above_hull_meV_per_atom": 26, "magnetic_order": "antiferromagnetic"}, "notes_on_the_results": {"notes": ["Every transition is moved up by 1.37 eV, which makes the least direct gap 2.33 eV, as in HSE06. The band gap in HSE06 is 1.96 eV, and without phonons nothing is absorbed between the two.", "The transition across r²SCAN's least direct gap is weak: its Kane energy 2|p|²/m is 0.06 eV, as a mean over polarisations (0.09 across c and 0.00 along c). No transition at that point up to 3.0 eV higher has a mean Kane energy of 1 eV.", "Some polarisation reaches 1 per μm at 2.33 eV, and at 2.43 eV all of them do, a spread of 0.10 eV. By axis, it is first reached at 2.35 eV across c and 2.41 eV along c.", "Up to 9 eV, the mean ε₂, smoothed by 0.1 eV, has a peak of 5.7 at 3.4 eV.", "The mean index rises by 0.3838 from 656 to 486 nm, for an Abbe number of 4.3, which doesn't count, since the crystal absorbs at or near those wavelengths.", "Sunlight (AM1.5G) offers 15.5 mA/cm² above the band gap of 1.96 eV, of which a film 500 nm thick on a mirror, with no reflection at its front, absorbs 8.2 by direct transitions. With only the radiative loss of a perfect absorber with that gap, a film's efficiency would be 12.3%. With so indirect a gap a real film also absorbs with a phonon's help, as silicon does, and could be far more efficient. That is as uncertain as the absorption near the edge.", "The shift exceeds the gap that it corrects, so the strength of the absorption near the edge is uncertain. Where that absorption is strong, the index is uncertain too, even at long wavelengths. In a magnet one shift for all transitions is crude, and those within an ion's own shell, which colour many such crystals, are missing. Its magnetic order, with its orbitals, has less symmetry than the given structure, and so adds to any difference between polarisations. Domains, or warmth, would average that part out.", "The order of its spins splits polarisations that the given structure makes alike, so the spread of the onsets is unsure, and the birefringence may owe something to that order.", "The remaining notes are on the crystal's structure and ground state.", "A non-collinear magnetic order, of which none was calculated, is likely to be lower.", "Without a U, the gap in r²SCAN of a compound with moments on an open d shell can be several times too narrow."]}, "run_times": {"this_property": ["HSE06 single point with band energies (30 atoms, 12 k-points, bands at 3 k-points, spin-polarised): 95 s on 32 vCPUs (Intel Xeon).", "r²SCAN single point with independent-particle optics, 2 runs (30 atoms, 120 k-points, spin-polarised): 2.2 min (1 k-point for the optics, 110 empty bands) and 61 min (155 empty bands, k·p interpolation between the k-points) on 16 vCPUs (Intel Xeon).", "Together these used 18 vCPU-hours."]}}